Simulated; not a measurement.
{"formula": "LaTiF6", "space_group": "Immm", "property": "effective masses", "method": {"name": "r²SCAN+U without spin–orbit coupling or phonons, as the bare bands' conductivity masses, averaged over each edge's carriers at 300 K", "program": "The DFT code and BoltzTraP2 26.3.1"}, "notes": ["A carrier's mass is the harmonic mean over directions.", "The distance to the next band is the least at one k-point, among the states within 0.1 eV of the edge.", "A density-of-states mass is that of one band with both spins which would hold as many carriers.", "The moments are held in their order, which a real crystal may have lost at 300 K. Another order, even of nearly the same energy, can halve or double a heavy mass.", "These masses can depend strongly on the U, and with the same U two codes differed by a quarter in one of our tests. Real carriers in such a crystal may hop as small polarons, which are left out.", "Coordinates of k are in the reciprocal axes of the conventional cell.", "The remaining notes are on the crystal's structure and ground state.", "In our tests on five chlorides and bromides, the gap in r²SCAN with a U was up to 1.5 eV too narrow. We have tested no fluoride, whose gap may be several eV too narrow.", "r²SCAN+U can choose the wrong magnetic order, or give one to a crystal that really has none.", "A U can give moments to a compound with one d electron that really has none, as it does the metal SrVO₃, and VO₂, whose ions really pair.", "With a U, an order of the d orbitals can distort a crystal far more than it really does."], "caution": "Some of these results are doubtful; see the notes after them.", "structure": {"cell": {"a": 6.021, "b": 6.168, "c": 8.638}, "sites": [["La", "2a", 0, 0, 0], ["Ti", "2c", 0.5, 0.5, 0], ["F", "4i", 0, 0, 0.2683], ["F", "8n", 0.2746, 0.269, 0]], "relaxed_in": "r²SCAN+U (U = 1.4 eV on Ti)", "starting_structure": "a calculated one from the Alexandria database"}, "values": {"electron_mass_mₑ": 5.4, "electron_masses_by_direction_mₑ": {"along b": 3.5, "along a": 5.1, "along c": 14}, "electron_density_of_states_mass_mₑ": 5.2, "effective_density_of_conduction_states_at_300_K_per_cm3": 3e+20, "conduction_bottom_at": "Γ", "distance_to_the_next_conduction_band_of_its_spin_eV": 0.0, "distance_to_the_conduction_bottom_of_the_other_spin_eV": 0.61, "hole_mass_mₑ": 18, "hole_masses_by_direction_mₑ": {"along c": 12, "along b": 22, "along a": 24}, "hole_density_of_states_mass_mₑ": 9.1, "effective_density_of_valence_states_at_300_K_per_cm3": 6.8e+20, "valence_top_at": "zone-boundary point k = (0, 0, 1)", "distance_to_the_next_valence_band_of_its_spin_eV": "over 3", "distance_to_the_valence_top_of_the_other_spin_eV": "over 3"}, "ground_state": {"method": "r²SCAN+U", "program": "dft", "energy_above_hull_meV_per_atom": 99, "magnetic_order": "ferromagnetic", "kind_of_order_is_decided_in_this_method": false}, "notes_on_the_results": {"notes": ["Holes, whose edge lies at the zone-boundary point k = (0, 0, 1): 12.0 mₑ along c, 21.8 along b and 24.3 along a, with a harmonic mean of 17.6. Their density-of-states mass, that of one band with both spins which would hold as many carriers as all their valleys do, is 9.06 mₑ. At the edge's own wavevector, the next band of its spin lies 4.77 eV lower. Among the states within 0.1 eV of the edge, that vertical distance falls to about 4.61 eV. The other spin's edge lies about 4.66 eV lower.", "The gap of these bands, 1.85 eV, is well under HSE06's, 3.10, but HSE06 can overstate the gaps of such compounds, so either may be the nearer.", "The remaining notes are on the crystal's structure and ground state.", "The crystal's relaxation began in space group Fm-3m with 8 atoms in the primitive cell, and didn't keep that symmetry.", "The magnetic order is undecided, since the lowest states are too close to rank with confidence.", "The gap depends on the order: in r²SCAN+U and on the same k-points, another state, with opposed spins and no net moment, has a gap that is 0.06 eV wider."], "on_the_method": {"known_error": "We have no test on magnets or on bands as narrow as its electrons' and holes', whose masses depend strongly on the functional and the U, and whose real carriers often hop as small polarons."}}, "run_times": {"this_property": ["r²SCAN+U single point with band energies, 4 runs (8 atoms, 6×6×6 k-mesh, spin-polarised): from 10 s (bands at 64 k-points) to 17 s (bands at 320 k-points) on 16 vCPUs (AMD EPYC), summing to 58 s.", "BoltzTraP2, band interpolation and Boltzmann transport (8 atoms, 3 bands, 305 irreducible k-points): 4 s on 4 vCPUs (AMD EPYC).", "Together these used 16 vCPU-minutes."]}}